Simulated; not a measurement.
{"formula": "TaNb3(PO4)6", "space_group": "R3", "property": "dielectric response", "method": {"name": "PBEsol+U (U = 3.5 eV on Nb) perturbation theory, at 0 K, in its magnetic order", "program": "dft", "known_error": "In our tests of PBEsol on magnetic insulators, nearly all with a U, the electronic permittivity was typically 17% above the measured one (17 crystals, whose mean errors ran from 5 to 40%), and the static one typically 15% off, mostly too high, and at worst by about 43% (19, many measured at room temperature), but no tested crystal had a moment on a 4d or 5d metal."}, "notes": ["The indices and the reflectance, at normal incidence, hold well below the gap and above the vibrations, and the polarisability is by Clausius and Mossotti's relation. A single permittivity is a mean over directions, and the single index and the reflectance follow from the mean electronic permittivity. The principal indices are listed lowest first, and the birefringence is their spread.", "Tensors have x along a and y in the plane of a and b, and a Born tensor is that of the atom at its site's listed position, with a row for each direction of the field. An element's sites are numbered in the structure's order.", "The listed frequencies are harmonic, at Γ and transverse, with each degenerate set given once, and a negative one is imaginary. Stability away from Γ wasn't calculated.", "The values leave out spin–orbit coupling.", "The remaining notes are on the crystal's structure and ground state.", "r²SCAN can choose the wrong magnetic order, or give one to a crystal that really has none."], "caution": "Some of these results are doubtful; see the notes after them.", "structure": {"cell": {"a": 8.785, "c": 21.978}, "sites": [["Ta", "3a", 0, 0, -0.0007], ["Nb", "3a", 0, 0, 0.2169], ["Nb", "3a", 0, 0, 0.4982], ["Nb", "3a", 0, 0, 0.7158], ["P", "9b", -0.0011, 0.2838, 0.1084], ["P", "9b", 0.0038, 0.7177, 0.6067], ["O", "9b", 0.0235, 0.1972, 0.7659], ["O", "9b", 0.0184, 0.19, 0.0522], ["O", "9b", 0.0311, 0.8264, 0.2675], ["O", "9b", 0.0364, 0.8306, 0.5503], ["O", "9b", 0.1573, 0.6821, 0.3299], ["O", "9b", 0.1645, 0.6931, 0.6159], ["O", "9b", 0.1651, 0.4626, 0.1135], ["O", "9b", 0.16, 0.4612, 0.8318]], "relaxed_in": "r²SCAN", "starting_structure": "a guess, made by putting other elements into another crystal's structure, and relaxing or resizing it with learned potentials"}, "values": {"static_permittivity": null, "electronic_permittivity": 3.52, "ionic_permittivity": null, "refractive_index": 1.88, "principal_refractive_indices": [1.86, 1.883, 1.883], "birefringence": 0.023, "reflectance_below_the_gap": 0.093, "electronic_polarisability_Å3_per_formula_unit": 53.8, "static_permittivity_tensor": null, "electronic_permittivity_tensor": [[3.55, 0, 0], [0, 3.55, 0], [0, 0, 3.46]], "born_charges_e": [{"site": "Ta", "mean": 7.04, "tensor": [[7.21, -0.19, 0], [0.19, 7.21, 0], [0, 0, 6.71]]}, {"site": "Nb1", "mean": 5.8, "tensor": [[5.97, 0.33, 0], [-0.33, 5.97, 0], [0, 0, 5.44]]}, {"site": "Nb2", "mean": 5.78, "tensor": [[5.92, 0.44, 0], [-0.44, 5.92, 0], [0, 0, 5.5]]}, {"site": "Nb3", "mean": 7.17, "tensor": [[7.27, -0.16, 0], [0.16, 7.27, 0], [0, 0, 6.97]]}, {"site": "P1", "mean": 4.84, "tensor": [[4.98, -0.37, 0.06], [-0.05, 5.18, 0.33], [1.53, 0.78, 4.37]]}, {"site": "P2", "mean": 4.78, "tensor": [[4.88, -0.41, 0.02], [-0.07, 5.19, 0.4], [1.33, 0.79, 4.27]]}, {"site": "O1", "mean": -2.46, "tensor": [[-1.54, 1.11, 0.59], [1.12, -3.96, -1.32], [0.88, -1.78, -1.89]]}, {"site": "O2", "mean": -2.3, "tensor": [[-1.71, 1.05, 1.09], [0.88, -2.64, -1.68], [0.58, -1.37, -2.53]]}, {"site": "O3", "mean": -2.37, "tensor": [[-2.43, 1.6, -1.0], [1.27, -3.09, 0.99], [-0.91, 1.42, -1.6]]}, {"site": "O4", "mean": -1.98, "tensor": [[-1.33, 0.32, -0.49], [0.55, -2.21, 1.22], [-0.73, 1.0, -2.39]]}, {"site": "O5", "mean": -2.28, "tensor": [[-3.25, 0, -2.04], [-0.14, -1.08, -0.09], [-1.47, 0.16, -2.52]]}, {"site": "O6", "mean": -2.41, "tensor": [[-4.25, 0.49, -1.4], [0.51, -1.19, 0.14], [-1.8, 0.11, -1.8]]}, {"site": "O7", "mean": -2.39, "tensor": [[-1.73, -0.93, -0.41], [-1.15, -3.8, -1.35], [-0.83, -1.57, -1.65]]}, {"site": "O8", "mean": -2.02, "tensor": [[-1.64, -0.73, -0.84], [-0.5, -1.97, -1.1], [-0.54, -1.26, -2.45]]}], "infrared_active_frequencies_cm-1": [-94, -93, 68, 71, 109, 133, 135, 136, 141, 149, 151, 162, 164, 172, 182, 201, 211, 214, 231, 244, 253, 258, 267, 284, 292, 302, 309, 314, 332, 350, 361, 391, 396, 396, 416, 419, 420, 425, 528, 533, 540, 548, 555, 560, 572, 572, 592, 609, 633, 640, 909, 922, 930, 930, 939, 979, 1015, 1032, 1048, 1057, 1058, 1060, 1092, 1181, 1206, 1223], "permittivity_that_each_adds": null, "other_optical_frequencies_cm-1": [], "highest_polar_longitudinal_frequency_cm-1": 1227}, "ground_state": {"method": "r²SCAN", "program": "dft", "energy_above_hull_meV_per_atom": 0, "magnetic_order": "ferromagnetic"}, "notes_on_the_results": {"notes": ["For one entry of the Born tensor of the site P2, PBEsol+U, on its own structure, gives 4.27 e and HSE06 gives 2.17 e. So large a difference is rare in our runs, and either calculation's Born charges may be far off, as may any figure that rests on them.", "In r²SCAN the gap is under 0.3 eV, so the crystal was relaxed again in PBEsol+U, with a U of 3.5 eV on Nb. These results are for that crystal, and the structure that is given is the one from which it began. The new cell is 0.8% larger, and its gap on the k-mesh is 1.31 eV.", "The least direct gap is only 1.33 eV in PBEsol+U, whose gaps are usually too narrow, so the electronic permittivity and the figures that grow with it may be too large. In our tests r²SCAN's ε∞ was 7% above measurement in GaAs, but 29% in Cu₂O, whose band edge has d states.", "The static permittivity is too unsure to count as a result. A vibration at Γ is imaginary, at 94i cm⁻¹, so in PBEsol+U the crystal would distort, unless zero-point motion or heat holds it. The ions' response holds only at a minimum. From the electrons and the real vibrations alone, the static permittivity would be 10.9 in the plane of a and b and 9.73 along c, with a mean of 10.5. That leaves out a polar vibration that came out imaginary or at zero, so a real crystal's value may be far higher for a field along that vibration's dipole.", "The lowest optical vibration's kinetic energy is 89% O, and the highest one's 66% O and 34% P.", "By site, the lowest vibration's kinetic energy is 39% O7 and 13% O4.", "With so narrow a gap the electronic permittivity can be far off.", "The remaining notes are on the crystal's structure and ground state.", "Without a U, the gap in r²SCAN of a compound with moments on an open d shell can be several times too narrow."]}, "run_times": {"this_property": ["PBEsol+U single point, 2 runs (34 atoms, 3×3×3 k-mesh, spin-polarised): 41 to 59 s each on 4 vCPUs (Intel Xeon).", "PBEsol+U single point (34 atoms, 98 k-points, spin-polarised): 24 s on 16 vCPUs (Intel Xeon).", "PBEsol+U search for the lowest filling of the orbitals (34 atoms, 9 k-points, spin-polarised, light settings): 6.1 min on 4 vCPUs (Intel Xeon).", "PBEsol+U relaxation (34 atoms, 50 k-points, spin-polarised, 12 steps): 32 s on 16 vCPUs (AMD EPYC).", "PBEsol+U single point with band energies, 3 runs (34 atoms, 98 k-points, spin-polarised): from 66 s (bands at 33 k-points) to 78 s (bands at 30 k-points) on 16 vCPUs (Intel Xeon), summing to 3.6 min.", "PBEsol+U DFPT Γ-point phonons, permittivity and Born charges with their ground state (34 atoms, 4×4×4 k-mesh, 4×4×4 k-mesh for the field's response in a reduced basis, spin-polarised): 2.2 h on 32 vCPUs (Intel Xeon).", "Together these used 74 vCPU-hours."]}}